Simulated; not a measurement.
{"series": "The ions of WX6, in the gas", "what_changes": "the ligand X", "about": "These values are gathered from the members' own records, and the series may have further members that aren't given here. A pair of members is compared in the methods that have both. The methods disagree on it if two put it in opposite orders, each by more than any stated margin, and it's otherwise too close to tell if one is within that margin. Signs are counted likewise. A percentage is null where the mean size is within the margin. Agreement between methods doesn't show that they're right.", "quantities": [{"quantity": "the vertical ionisation energy, in eV", "methods_and_checks": ["Single points in PySCF, in a triple-zeta basis with diffuse functions (quadruple zeta for CCSD(T)), on ωB97X-D3(BJ) structures, with a shared spin–orbit shift and, unless the value is vertical, zero-point energy. A member may never have been made. The check that follows covers only the members that are marked as within it. On 24 measured vertical ionisation energies of transition metals' compounds (d⁰ and d¹⁰ halides and oxides, metallocenes and two carbonyls), ωB97M-V is off by a mean of 0.22 eV (2.3%), which passes the limit of 5% that was set beforehand, as do its trends."], "members": [{"member": "WH6 (X = H)", "ωB97M-V": 10.84, "PBE0-D3(BJ)": 10.75, "r²SCAN-D4": 10.72, "B2GP-PLYP-D3(BJ)": 10.92, "CCSD(T)": 10.92}, {"member": "WMe6 (X = Me)", "ωB97M-V": 8.79, "PBE0-D3(BJ)": 8.45, "r²SCAN-D4": 8.25, "B2GP-PLYP-D3(BJ)": 8.63, "CCSD(T)": 8.74}, {"member": "WF6 (X = F)", "note": "CCSD(T) is unsure, since its triples move it by 0.61 eV for this value. In B2GP-PLYP-D3(BJ), WF6⁺ at the neutral's structure slid away from the electronic state that it started in.", "ωB97M-V": 15.59, "PBE0-D3(BJ)": 15.04, "r²SCAN-D4": 14.36, "B2GP-PLYP-D3(BJ)": 15.84, "CCSD(T)": 15.56}, {"member": "WCl6 (X = Cl)", "ωB97M-V": 11.26, "PBE0-D3(BJ)": 10.8, "r²SCAN-D4": 10.53, "B2GP-PLYP-D3(BJ)": 11.09, "CCSD(T)": 11.06}, {"member": "WBr6 (X = Br)", "ωB97M-V": 10.01, "PBE0-D3(BJ)": 9.59, "r²SCAN-D4": 9.4, "B2GP-PLYP-D3(BJ)": 9.81, "CCSD(T)": 9.78}, {"member": "WI6 (X = I)", "note": "In the reference determinant of B2GP-PLYP-D3(BJ), WI6⁺ at the neutral's structure is a mixture of spins (⟨S²⟩ is 0.94, against 0.75 for a pure doublet), which makes B2GP-PLYP-D3(BJ) less sure.", "ωB97M-V": 8.61, "PBE0-D3(BJ)": 8.26, "r²SCAN-D4": 8.11, "B2GP-PLYP-D3(BJ)": 8.39, "CCSD(T)": 8.36}], "agreement": {"margin": 0.05, "all methods": {"on_each_member's_sign": {"agree": 6, "disagree": 0}, "on_each_pair's_order": {"agree": 14, "disagree": 1}}, "PBE0-D3(BJ) against ωB97M-V": {"on_each_member's_sign": {"agree": 6, "disagree": 0}, "on_each_pair's_order": {"agree": 14, "disagree": 0, "too_close_to_tell": 1}, "mean_difference": -0.368, "mean_absolute_difference_as_percent_of_the_mean_size": 3.4, "mean_absolute_difference_in_changes_between_members_as_percent_of_their_mean_size": 6.3}, "r²SCAN-D4 against ωB97M-V": {"on_each_member's_sign": {"agree": 6, "disagree": 0}, "on_each_pair's_order": {"agree": 14, "disagree": 1}, "mean_difference": -0.622, "mean_absolute_difference_as_percent_of_the_mean_size": 5.7, "mean_absolute_difference_in_changes_between_members_as_percent_of_their_mean_size": 14.6}, "B2GP-PLYP-D3(BJ) against ωB97M-V": {"on_each_member's_sign": {"agree": 6, "disagree": 0}, "on_each_pair's_order": {"agree": 15, "disagree": 0}, "mean_difference": -0.07, "mean_absolute_difference_as_percent_of_the_mean_size": 1.7, "mean_absolute_difference_in_changes_between_members_as_percent_of_their_mean_size": 7.4}, "CCSD(T) against ωB97M-V": {"on_each_member's_sign": {"agree": 6, "disagree": 0}, "on_each_pair's_order": {"agree": 15, "disagree": 0}, "mean_difference": -0.113, "mean_absolute_difference_as_percent_of_the_mean_size": 1.3, "mean_absolute_difference_in_changes_between_members_as_percent_of_their_mean_size": 5.6}}}, {"quantity": "the adiabatic ionisation energy, in eV", "methods_and_checks": ["Single points in PySCF, in a triple-zeta basis with diffuse functions (quadruple zeta for CCSD(T)), on ωB97X-D3(BJ) structures, with a shared spin–orbit shift and, unless the value is vertical, zero-point energy. A member may never have been made. Each ion has the lowest form that any start reached. Other isomers weren't searched for, and may lie lower. The check that follows covers only the members that are marked as within it. On 23 measured adiabatic ionisation energies of transition metals' compounds (small oxides, carbonyls, Cp compounds and three monofluorides), ωB97M-V is off by a mean of 0.22 eV (2.9%), which passes the limit of 5% that was set beforehand, as do its trends."], "members": [{"member": "WH6 (X = H)", "note": "WH6⁺ has 2 new H–H contacts at a bonding distance (0.89, 0.97 Å). So this value isn't comparable with an intact ion's.", "ωB97M-V": 8.6, "PBE0-D3(BJ)": 8.62, "r²SCAN-D4": 8.7, "B2GP-PLYP-D3(BJ)": 8.66, "CCSD(T)": 8.73}, {"member": "WMe6 (X = Me)", "note": "WMe6⁺ has 1 stretched or broken W–C bond (4.08 Å) and 1 new C–C contact at a bonding distance (1.52 Å). So this value isn't comparable with an intact ion's.", "ωB97M-V": 5.87, "PBE0-D3(BJ)": 5.77, "r²SCAN-D4": 5.88, "B2GP-PLYP-D3(BJ)": 6.04, "CCSD(T)": 6.15}, {"member": "WF6 (X = F)", "ωB97M-V": 13.79, "PBE0-D3(BJ)": 13.7, "r²SCAN-D4": 13.74, "B2GP-PLYP-D3(BJ)": 13.8, "CCSD(T)": 13.86}, {"member": "WCl6 (X = Cl)", "ωB97M-V": 10.16, "PBE0-D3(BJ)": 10.06, "r²SCAN-D4": 10.06, "B2GP-PLYP-D3(BJ)": 10.13, "CCSD(T)": 10.2}, {"member": "WBr6 (X = Br)", "note": "WBr6⁺ has 1 stretched or broken W–Br bond (3.95 Å) and 1 new Br–Br contact at a bonding distance (2.27 Å). So this value isn't comparable with an intact ion's.", "ωB97M-V": 8.53, "PBE0-D3(BJ)": 8.83, "r²SCAN-D4": 9.1, "B2GP-PLYP-D3(BJ)": 9.15, "CCSD(T)": 8.83}, {"member": "WI6 (X = I)", "note": "WI6⁺ has 1 stretched or broken W–I bond (4.30 Å) and 1 new I–I contact at a bonding distance (2.62 Å). So this value isn't comparable with an intact ion's.", "ωB97M-V": 7.05, "PBE0-D3(BJ)": 7.36, "r²SCAN-D4": 7.52, "B2GP-PLYP-D3(BJ)": 7.75, "CCSD(T)": 7.28}], "agreement": {"margin": 0.05, "all methods": {"on_each_member's_sign": {"agree": 6, "disagree": 0}, "on_each_pair's_order": {"agree": 14, "disagree": 1}}, "PBE0-D3(BJ) against ωB97M-V": {"on_each_member's_sign": {"agree": 6, "disagree": 0}, "on_each_pair's_order": {"agree": 14, "disagree": 1}, "mean_difference": 0.0567, "mean_absolute_difference_as_percent_of_the_mean_size": 1.7, "mean_absolute_difference_in_changes_between_members_as_percent_of_their_mean_size": 6.9}, "r²SCAN-D4 against ωB97M-V": {"on_each_member's_sign": {"agree": 6, "disagree": 0}, "on_each_pair's_order": {"agree": 14, "disagree": 1}, "mean_difference": 0.167, "mean_absolute_difference_as_percent_of_the_mean_size": 2.4, "mean_absolute_difference_in_changes_between_members_as_percent_of_their_mean_size": 10.2}, "B2GP-PLYP-D3(BJ) against ωB97M-V": {"on_each_member's_sign": {"agree": 6, "disagree": 0}, "on_each_pair's_order": {"agree": 14, "disagree": 1}, "mean_difference": 0.255, "mean_absolute_difference_as_percent_of_the_mean_size": 2.9, "mean_absolute_difference_in_changes_between_members_as_percent_of_their_mean_size": 11.4}, "CCSD(T) against ωB97M-V": {"on_each_member's_sign": {"agree": 6, "disagree": 0}, "on_each_pair's_order": {"agree": 14, "disagree": 1}, "mean_difference": 0.175, "mean_absolute_difference_as_percent_of_the_mean_size": 1.9, "mean_absolute_difference_in_changes_between_members_as_percent_of_their_mean_size": 4.1}}}, {"quantity": "the adiabatic electron affinity, in eV", "methods_and_checks": ["Single points in PySCF, in a triple-zeta basis with diffuse functions (quadruple zeta for CCSD(T)), on ωB97X-D3(BJ) structures, with a shared spin–orbit shift and, unless the value is vertical, zero-point energy. A member may never have been made. Each ion has the lowest form that any start reached. Other isomers weren't searched for, and may lie lower. The check that follows covers only the members that are marked as within it. On 36 measured adiabatic electron affinities of transition metals' compounds (mostly oxides and carbonyls, with only two halides), ωB97M-V is off by a mean of 0.20 eV (9.8%), which passes the limit of 12% that was set beforehand, as do its trends."], "members": [{"member": "WH6 (X = H)", "ωB97M-V": 1.58, "PBE0-D3(BJ)": 1.42, "r²SCAN-D4": 1.4, "B2GP-PLYP-D3(BJ)": 1.41, "CCSD(T)": 1.48}, {"member": "WMe6 (X = Me)", "ωB97M-V": 1.66, "PBE0-D3(BJ)": 1.48, "r²SCAN-D4": 1.4, "B2GP-PLYP-D3(BJ)": 1.49, "CCSD(T)": 1.65}, {"member": "WF6 (X = F)", "ωB97M-V": 3.2, "PBE0-D3(BJ)": 2.97, "r²SCAN-D4": 2.67, "B2GP-PLYP-D3(BJ)": 3.02, "CCSD(T)": 3.16}, {"member": "WCl6 (X = Cl)", "ωB97M-V": 4.44, "PBE0-D3(BJ)": 4.06, "r²SCAN-D4": 3.84, "B2GP-PLYP-D3(BJ)": 3.96, "CCSD(T)": 4.19}, {"member": "WBr6 (X = Br)", "ωB97M-V": 4.57, "PBE0-D3(BJ)": 4.12, "r²SCAN-D4": 3.9, "B2GP-PLYP-D3(BJ)": 3.9, "CCSD(T)": 4.25}, {"member": "WI6 (X = I)", "note": "ωB97M-V is 0.47 eV from CCSD(T) for this value, so the main value is unsure. In ωB97M-V the neutral is 0.08 eV lower at the anion's structure than at its own, so it has a lower form. Its own record has more doubts.", "ωB97M-V": 4.68, "PBE0-D3(BJ)": 4.14, "r²SCAN-D4": 3.95, "B2GP-PLYP-D3(BJ)": 3.78, "CCSD(T)": 4.21}], "agreement": {"margin": 0.05, "all methods": {"on_each_member's_sign": {"agree": 6, "disagree": 0}, "on_each_pair's_order": {"agree": 11, "disagree": 3, "too_close_to_tell": 1}}, "PBE0-D3(BJ) against ωB97M-V": {"on_each_member's_sign": {"agree": 6, "disagree": 0}, "on_each_pair's_order": {"agree": 14, "disagree": 0, "too_close_to_tell": 1}, "mean_difference": -0.323, "mean_absolute_difference_as_percent_of_the_mean_size": 9.6, "mean_absolute_difference_in_changes_between_members_as_percent_of_their_mean_size": 11.2}, "r²SCAN-D4 against ωB97M-V": {"on_each_member's_sign": {"agree": 6, "disagree": 0}, "on_each_pair's_order": {"agree": 13, "disagree": 0, "too_close_to_tell": 2}, "mean_difference": -0.495, "mean_absolute_difference_as_percent_of_the_mean_size": 14.8, "mean_absolute_difference_in_changes_between_members_as_percent_of_their_mean_size": 15.9}, "B2GP-PLYP-D3(BJ) against ωB97M-V": {"on_each_member's_sign": {"agree": 6, "disagree": 0}, "on_each_pair's_order": {"agree": 12, "disagree": 3}, "mean_difference": -0.428, "mean_absolute_difference_as_percent_of_the_mean_size": 12.8, "mean_absolute_difference_in_changes_between_members_as_percent_of_their_mean_size": 21.4}, "CCSD(T) against ωB97M-V": {"on_each_member's_sign": {"agree": 6, "disagree": 0}, "on_each_pair's_order": {"agree": 13, "disagree": 0, "too_close_to_tell": 2}, "mean_difference": -0.198, "mean_absolute_difference_as_percent_of_the_mean_size": 5.9, "mean_absolute_difference_in_changes_between_members_as_percent_of_their_mean_size": 12.9}}}, {"quantity": "the peak of the total cross section for ionisation by electrons, in Å²", "methods_and_checks": ["The binary-encounter-Bethe (BEB) model, on PySCF's Hartree–Fock orbitals with its threshold moved to DFT's ionisation energy, or on G₀W₀'s levels from ωB97X-D3(BJ). Both have core potentials beyond Ne. On 1 measured peak cross section of a transition metal's compound, BEB on Hartree–Fock's levels is off by 0.30 Å² (2.0%), but that is too few to judge."], "members": [{"member": "WH6 (X = H)", "BEB on Hartree–Fock's levels": 8.26, "BEB on G₀W₀'s levels": 8.83}, {"member": "WMe6 (X = Me)", "BEB on Hartree–Fock's levels": 23.4, "BEB on G₀W₀'s levels": 27.2}, {"member": "WF6 (X = F)", "BEB on Hartree–Fock's levels": 8.7, "BEB on G₀W₀'s levels": 10.6}, {"member": "WCl6 (X = Cl)", "BEB on Hartree–Fock's levels": 21.6, "BEB on G₀W₀'s levels": 25.3}, {"member": "WBr6 (X = Br)", "BEB on Hartree–Fock's levels": 27.1, "BEB on G₀W₀'s levels": 31.8}, {"member": "WI6 (X = I)", "BEB on Hartree–Fock's levels": 35.9, "BEB on G₀W₀'s levels": 41.5}], "agreement": {"BEB on G₀W₀'s levels against BEB on Hartree–Fock's levels": {"on_each_member's_sign": {"agree": 6, "disagree": 0}, "on_each_pair's_order": {"agree": 15, "disagree": 0}, "mean_difference": 3.38, "mean_absolute_difference_as_percent_of_the_mean_size": 16.2, "mean_absolute_difference_in_changes_between_members_as_percent_of_their_mean_size": 17.2}}}, {"quantity": "the mean static electronic polarisability, in Å³", "methods_and_checks": ["ωB97M-V without its VV10 term, in PySCF, with all electrons in x2c-TZVPPall and diffuse functions. The polarisability is the electronic part alone, from the dipole in small static fields. The check that follows covers only the members that are marked as within it. On 16 measured polarisabilities (of hydrides, halides, three metallocenes and OsO4), ωB97M-V is off by a mean of 0.31 Å³ (3.6%), which passes the limit of 6% that was set beforehand, as do its trends."], "members": [{"member": "WH6 (X = H)", "ωB97M-V": 7.26}, {"member": "WMe6 (X = Me)", "ωB97M-V": 19.8}, {"member": "WF6 (X = F)", "ωB97M-V": 6.86}, {"member": "WCl6 (X = Cl)", "ωB97M-V": 21.4}, {"member": "WBr6 (X = Br)", "ωB97M-V": 29.4}, {"member": "WI6 (X = I)", "ωB97M-V": 44.1}]}]}